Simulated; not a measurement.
{"formula": "Mg3TiO2(BO3)2", "space_group": "Pmc2_1", "property": "band gap", "method": {"name": "HSE06, without phonons or spin–orbit coupling, but for the values that name the coupling", "program": "dft"}, "notes": ["Coordinates of k are in the reciprocal axes of the conventional cell."], "structure": {"cell": {"a": 3.091, "b": 9.391, "c": 9.288}, "sites": [["Mg", "2a", 0, 0.0697, 0], ["Mg", "2a", 0, 0.3205, 0.4737], ["Mg", "2b", 0.5, 0.4355, 0.2045], ["Ti", "2b", 0.5, 0.184, 0.7091], ["B", "2a", 0, 0.3808, 0.9302], ["B", "2b", 0.5, 0.121, 0.2728], ["O", "2a", 0, 0.1299, 0.6026], ["O", "2a", 0, 0.2464, 0.8582], ["O", "2a", 0, 0.3833, 0.0746], ["O", "2a", 0, 0.4971, 0.3496], ["O", "2b", 0.5, 0.007, 0.8521], ["O", "2b", 0.5, 0.1114, 0.1278], ["O", "2b", 0.5, 0.2501, 0.3427], ["O", "2b", 0.5, 0.3555, 0.6241]], "relaxed_in": "r²SCAN", "starting_structure": "a calculated one from the Materials Project"}, "values": {"band_gap_eV": 4.15, "gap_type": "indirect, but nearly direct", "valence_top_at": "Γ", "conduction_bottom_at": "zone-boundary point k = (0, 0.5, 0)", "least_direct_gap_eV": 4.17, "least_direct_gap_at": "Γ", "band_gap_with_spin_orbit_eV": 4.15}, "ground_state": {"method": "r²SCAN", "program": "dft", "energy_above_hull_meV_per_atom": 10, "band_gap_eV": 2.81, "magnetic_order": "none"}, "notes_on_the_results": {"notes": ["Spin–orbit coupling doesn't change the gap in r²SCAN on this structure, and so is taken not to change HSE06's."], "on_the_method": {"known_error": "In our tests on 35 oxides of early transition metals to which it gave over 4 eV, HSE06's gap was always wider than the measured one, mostly an edge of absorption, by 1.0 eV on average."}}, "run_times": {"this_property": ["HSE06 single point with band energies (28 atoms, 32 k-points, bands at 2 k-points): 43 s on 16 vCPUs (AMD EPYC).", "r²SCAN+SOC single point with band energies (28 atoms, 32 k-points, with a search for the band edges over many further k-points): 91 s on 16 vCPUs (AMD EPYC).", "Together these used 36 vCPU-minutes.", "Of these, the runs added for a study of the band edges with spin–orbit coupling (methods run: r²SCAN+SOC) used 24 vCPU-minutes.", "A calculation may also rest on runs that weren't added for it."]}}